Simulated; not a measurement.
{"formula": "PdCuZn2", "space_group": "P4/mmm", "property": "Bader charges", "method": {"name": "r²SCAN, with Bader's analysis of the density", "program": "our DFT code", "known_error": "In our tests on over 100 crystals, our DFT code's and VASP's mean charges of an element differed by 0.01 e in the median, and by about 0.3 e at most, in perchlorates, where our DFT code's match a calculation with all the electrons."}, "notes": ["A Bader charge is not an oxidation state: in a salt it's usually smaller, and in an alloy it also counts how the atoms share the space.", "Our own script averages the atoms' charges, and gives any maximum of the density on a bond between two like atoms of a non-metal or metalloid to those atoms.", "Electrons between the atoms, as in an electride, count as an atom's unless the density has a maximum there."], "caution": "The crystal's structure or ground state is in some doubt; see the notes after the results.", "structure": {"cell": {"a": 3.867, "c": 3.553}, "sites": [["Pd", "1a", 0, 0, 0], ["Cu", "1c", 0.5, 0.5, 0], ["Zn", "2e", 0, 0.5, 0.5]], "relaxed_in": "r²SCAN", "starting_structure": "a calculated one from the Alexandria database"}, "values": {"mean_charges_e": {"Pd": -0.58, "Cu": -0.04, "Zn": 0.31}, "mean_basin_volumes_Å3": {"Pd": 16.8, "Cu": 12.5, "Zn": 11.9}}, "ground_state": {"method": "r²SCAN", "program": "our DFT code", "energy_above_hull_meV_per_atom": 15, "magnetic_order": "none"}, "notes_on_the_results": {"notes": ["The remaining notes are on the crystal's structure and ground state.", "Learned potentials relaxed some other structures of this formula and put them higher, and DFT didn't calculate them, so one may still be lower."]}, "run_times": {"this_property": ["Our DFT code, r²SCAN single point with Bader charges (4 atoms, 3,744 k-points): 25 s on 4 vCPUs (AMD EPYC)."]}}